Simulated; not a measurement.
{"formula": "Pd6Zn5Si", "space_group": "Immm", "property": "relaxed structure and formation energy", "method": {"name": "r²SCAN", "program": "dft", "known_error": "On alloys and other crystals with few anions or none in our tests, it missed measured formation enthalpies by 0.05 eV per atom and volumes by 1.5% on average. Its competing phases and elements may have used any of our builds. Put on one zero, their energies agreed within 0.13 meV per atom in nine of ten, but about one magnetic run in fifty ended in another state."}, "notes": ["A learned potential took the relaxation's first steps, and DFT finished it. No distortion of lower symmetry was looked for, except any that an order of spins or orbitals brings, so the crystal may be unstable against one.", "The hull is built from a list of measured and predicted phases of these elements, in the same method. Most of those were relaxed by a learned potential and then loosely by DFT, which in a few left the potential's cell as it was.", "In our tests the cohesive energies of 22 transition metals missed by 0.4 eV per atom on average, and a compound carries its elements' errors in proportion.", "The states at the Fermi level are averaged over about 0.1 eV.", "A label such as Pd1 counts that element's sites, in the structure's order.", "The formation energy is relative to fcc Pd (ferromagnetic in r²SCAN, unlike the real metal; the moments lower that metal by about 10 meV per Pd atom), hcp Zn and diamond Si.", "Our list of phases has no other structure of this formula, so none was compared."], "values": {"formation_energy_eV_per_atom": -0.568, "energy_above_hull_meV_per_atom": 14, "cohesive_energy_eV_per_atom": 3.62, "band_gap_eV": 0.0, "states_at_fermi_level_per_eV_per_atom": 0.35, "unenhanced_sommerfeld_coefficient_mJ_per_K2_per_mol_of_atoms": 0.83, "density_g_per_cm3": 9.9, "volume_Å3_per_atom": 13.89, "magnetic_order": "none", "dimensions_of_bonding": 3, "is_polar": false, "nearest_neighbours_Å": {"Pd–Si": 2.53, "Pd–Zn": 2.6}, "neighbours": {"Pd1": "2 Si at 2.53 Å, 6 Zn (2 at 2.66, 2 at 2.69 and 2 at 2.78 Å) and 5 Pd (4 at 2.82 and 1 at 3.01 Å)", "Pd2": "1 Si at 2.53 Å, 7 Zn at 2.60 to 2.71 Å and 4 Pd (2 at 2.82 and 2 at 2.93 Å)", "Zn1": "8 Pd (4 at 2.66 and 4 at 2.78 Å) and 4 Zn at 2.78 Å [cuboctahedron]", "Zn2": "8 Pd (4 at 2.69 and 4 at 2.71 Å) and 4 Zn (2 at 2.78 and 2 at 2.80 Å) [cuboctahedron]", "Zn3": "8 Pd (6 at 2.60 and 2 at 2.66 Å), 2 Zn at 2.80 Å and 2 Si at 2.99 Å", "Si": "8 Pd at 2.53 Å and 4 Zn at 2.99 Å"}, "lowest_mixture_of_other_formulas": [{"formula": "PdZn", "space_group": "P4/mmm", "share_of_atoms": 0.833, "formation_energy_eV_per_atom": -0.596, "structure_is_from": "the Materials Project"}, {"formula": "Pd2Si", "space_group": "P-62m", "share_of_atoms": 0.125, "formation_energy_eV_per_atom": -0.683, "structure_is_from": "the Materials Project"}, {"formula": "Si", "share_of_atoms": 0.042}], "energy_above_that_mixture_meV_per_atom": 14}, "structure": {"cell": {"a": 4.058, "b": 6.813, "c": 12.058}, "sites": [["Pd", "4g", 0, 0.2788, 0], ["Pd", "8l", 0, 0.2354, 0.3375], ["Zn", "2b", 0, 0.5, 0.5], ["Zn", "4i", 0, 0, 0.1582], ["Zn", "4j", 0.5, 0, 0.318], ["Si", "2c", 0.5, 0.5, 0]], "relaxed_in": "r²SCAN", "before_relaxation": {"source": "a calculated one from the Alexandria database", "space_group": "Immm", "cell": {"a": 4.196, "b": 6.56, "c": 12.527}, "sites": [["Pd", "4g", 0, 0.2744, 0], ["Pd", "8l", 0, 0.2365, 0.3395], ["Zn", "2b", 0, 0.5, 0.5], ["Zn", "4i", 0, 0, 0.1614], ["Zn", "4j", 0.5, 0, 0.3194], ["Si", "2c", 0.5, 0.5, 0]]}}, "notes_on_the_results": {"notes": ["No lower state came from starting with parallel spins."]}, "run_times": {"relaxation_and_ground_state": ["The learned potential PET-MAD, first guess at the structure, which DFT may not use (12 atoms): 13 s on 4 vCPUs (Intel Xeon).", "r²SCAN single point, 5 runs (12 atoms): from 12 s (192 k-points, light settings) to 28 s (480 k-points) on 4 vCPUs (AMD EPYC), summing to 97 s.", "r²SCAN relaxation, 2 runs (12 atoms): 13 s (243 k-points, 5 steps) and 24 s (480 k-points, 7 steps) on 16 vCPUs (AMD EPYC).", "r²SCAN single point with band energies (12 atoms, 300 k-points, bands at 233 k-points): 11 s on 16 vCPUs (AMD EPYC).", "Together these used 20 vCPU-minutes."]}}